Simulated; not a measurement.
{"series": "Dopants on 3.12% of the In sites of InAlP₂ (3.4×10²⁰ cm⁻³)", "what_changes": "the dopant", "about": "These values are gathered from the members' own records, and the series may have further members that aren't given here. A pair of members is compared in the methods that have both. The methods disagree on it if two put it in opposite orders, each by more than any stated margin, and it's otherwise too close to tell if one is within that margin. Signs are counted likewise. A percentage is null where the mean size is within the margin. Agreement between methods doesn't show that they're right.", "quantities": [{"quantity": "free electrons for each dopant, with holes negative", "methods_and_checks": ["Plane-wave PAW calculations in VASP 6.6.1 (our patched build) of ordered supercells with the undoped lattice, on r²SCAN's structures (with rVV10 in a layered host), with no spin–orbit coupling. Our own script unfolds their bands onto the host's."], "members": [{"member": "Be", "note": "In TASK the conduction edge is another state than in the other methods.", "r²SCAN": -1.0, "TASK": -1.0, "LAK": -1.0}, {"member": "C", "note": "It lowers its site's symmetry to the point group m. Another site or form lies close, and the other methods might prefer it. In r²SCAN, TASK and LAK it has a moment. In LAK a band edge isn't well defined. In r²SCAN and TASK other states lie between the host's edges, so the cell's own gap is narrower. In TASK the conduction edge is another state than in the other methods.", "r²SCAN": 0.0, "TASK": 0.0, "LAK": 0.0}, {"member": "Mg", "note": "In TASK the conduction edge is another state than in the other methods.", "r²SCAN": -1.0, "TASK": -1.0, "LAK": -1.0}, {"member": "Si", "note": "In TASK the conduction edge is another state than in the other methods.", "r²SCAN": 1.0, "TASK": 1.0, "LAK": 1.0}, {"member": "Zn", "note": "In TASK the conduction edge is another state than in the other methods.", "r²SCAN": -1.0, "TASK": -1.0, "LAK": -1.0}, {"member": "Ge", "note": "In r²SCAN, TASK and LAK it has a moment. In TASK a band edge isn't well defined. In LAK other states lie between the host's edges, so the cell's own gap is narrower. In TASK the conduction edge is another state than in the other methods.", "r²SCAN": 0.0, "TASK": 0.0, "LAK": 0.0}, {"member": "Cd", "note": "In TASK the conduction edge is another state than in the other methods. In r²SCAN, TASK and LAK it mixes so much with the band that its mass is rough.", "r²SCAN": -1.0, "TASK": -1.0, "LAK": -1.0}, {"member": "Sn", "note": "In LAK it has a moment. In r²SCAN, TASK and LAK its carriers are neither clearly free nor clearly bound. In TASK a band edge isn't well defined. In TASK the conduction edge is another state than in the other methods."}], "agreement": {"margin": 0.15, "all methods": {"on_each_member's_sign": {"agree": 5, "disagree": 0, "too_close_to_tell": 2}, "on_each_pair's_order": {"agree": 14, "disagree": 0, "too_close_to_tell": 7}}, "TASK against r²SCAN": {"on_each_member's_sign": {"agree": 5, "disagree": 0, "too_close_to_tell": 2}, "on_each_pair's_order": {"agree": 14, "disagree": 0, "too_close_to_tell": 7}, "mean_difference": 0.0, "mean_absolute_difference_as_percent_of_the_mean_size": 0.0, "mean_absolute_difference_in_changes_between_members_as_percent_of_their_mean_size": 0.0}, "LAK against r²SCAN": {"on_each_member's_sign": {"agree": 5, "disagree": 0, "too_close_to_tell": 2}, "on_each_pair's_order": {"agree": 14, "disagree": 0, "too_close_to_tell": 7}, "mean_difference": 0.0, "mean_absolute_difference_as_percent_of_the_mean_size": 0.0, "mean_absolute_difference_in_changes_between_members_as_percent_of_their_mean_size": 0.0}}}, {"quantity": "the gap between the cell's own filled and empty bands, at the undoped lattice, in eV", "methods_and_checks": ["Plane-wave PAW calculations in VASP 6.6.1 (our patched build) of ordered supercells with the undoped lattice, on r²SCAN's structures (with rVV10 in a layered host), with no spin–orbit coupling. Our own script unfolds their bands onto the host's. It's over the k-points that were run, and counts the dopant's own bands. It's negative where they overlap, and isn't given where the carriers are clearly free or a band is partly filled. "], "members": [{"member": "Be", "note": "In TASK the conduction edge is another state than in the other methods."}, {"member": "C", "note": "It lowers its site's symmetry to the point group m. Another site or form lies close, and the other methods might prefer it. In r²SCAN, TASK and LAK it has a moment. In LAK a band edge isn't well defined. In r²SCAN and TASK other states lie between the host's edges, so the cell's own gap is narrower. In TASK the conduction edge is another state than in the other methods.", "r²SCAN": 0.963, "TASK": 1.065, "LAK": 1.083}, {"member": "Mg", "note": "In TASK the conduction edge is another state than in the other methods."}, {"member": "Si", "note": "In TASK the conduction edge is another state than in the other methods."}, {"member": "Zn", "note": "In TASK the conduction edge is another state than in the other methods."}, {"member": "Ge", "note": "In r²SCAN, TASK and LAK it has a moment. In TASK a band edge isn't well defined. In LAK other states lie between the host's edges, so the cell's own gap is narrower. In TASK the conduction edge is another state than in the other methods.", "TASK": 0.004, "LAK": 0.063}, {"member": "Cd", "note": "In TASK the conduction edge is another state than in the other methods. In r²SCAN, TASK and LAK it mixes so much with the band that its mass is rough."}, {"member": "Sn", "note": "In LAK it has a moment. In r²SCAN, TASK and LAK its carriers are neither clearly free nor clearly bound. In TASK a band edge isn't well defined. In TASK the conduction edge is another state than in the other methods."}], "agreement": {"margin": 0.01, "all methods": {"on_each_member's_sign": {"agree": 1, "disagree": 0, "too_close_to_tell": 1}, "on_each_pair's_order": {"agree": 1, "disagree": 0}}, "LAK against TASK": {"on_each_member's_sign": {"agree": 1, "disagree": 0, "too_close_to_tell": 1}, "on_each_pair's_order": {"agree": 1, "disagree": 0}, "mean_difference": 0.0385, "mean_absolute_difference_as_percent_of_the_mean_size": 7.2, "mean_absolute_difference_in_changes_between_members_as_percent_of_their_mean_size": 3.9}}}, {"quantity": "the change in the gap between the host's band edges, at the undoped lattice, in eV", "methods_and_checks": ["Plane-wave PAW calculations in VASP 6.6.1 (our patched build) of ordered supercells with the undoped lattice, on r²SCAN's structures (with rVV10 in a layered host), with no spin–orbit coupling. Our own script unfolds their bands onto the host's. None of these functionals has the carriers' dynamical screening, which narrows a real doped crystal's gap, and only the hybrid has part of their exchange. The gap's narrowing by carriers missed our check: for Si in β-Ga₂O₃ and Zn in GaAs, HSE06 gave only about 12% of that inferred from measurements, and the meta-GGAs about 5%. For 11 isovalent dopants in tetrahedral hosts and In₂O₃, HSE06's change of gap, with the lattice free, always had the measured sign, and a median error of 0.02 eV, or 18% (15 to 34% in the meta-GGAs). It missed our check on the differences between one host's dopants. The array's shape matters. For 147 dopants in two shapes of cell, scaled to one concentration, r²SCAN's change of gap differed by a median of 0.012 eV (28% of it), and for one in ten by over 0.04 eV, or more than its own size. The edges are the host's own, at Γ and at M, and each is the mean of any states that the dopant splits, at one k-point of the cell. Its own states, a split-off one or another valley may lie further into the gap."], "members": [{"member": "Be", "note": "In TASK the conduction edge is another state than in the other methods.", "r²SCAN": 0.004, "TASK": 0.005, "LAK": 0.001}, {"member": "C", "note": "It lowers its site's symmetry to the point group m. Another site or form lies close, and the other methods might prefer it. In r²SCAN, TASK and LAK it has a moment. In LAK a band edge isn't well defined. In r²SCAN and TASK other states lie between the host's edges, so the cell's own gap is narrower. In TASK the conduction edge is another state than in the other methods.", "r²SCAN": 0.022, "TASK": -0.012}, {"member": "Mg", "note": "In TASK the conduction edge is another state than in the other methods.", "r²SCAN": 0.002, "TASK": 0.014, "LAK": 0.0}, {"member": "Si", "note": "In TASK the conduction edge is another state than in the other methods.", "r²SCAN": -0.051, "TASK": -0.08, "LAK": -0.059}, {"member": "Zn", "note": "In TASK the conduction edge is another state than in the other methods.", "r²SCAN": -0.013, "TASK": -0.015, "LAK": -0.019}, {"member": "Ge", "note": "In r²SCAN, TASK and LAK it has a moment. In TASK a band edge isn't well defined. In LAK other states lie between the host's edges, so the cell's own gap is narrower. In TASK the conduction edge is another state than in the other methods.", "r²SCAN": -0.019, "LAK": -0.021}, {"member": "Cd", "note": "In TASK the conduction edge is another state than in the other methods. In r²SCAN, TASK and LAK it mixes so much with the band that its mass is rough.", "r²SCAN": -0.041, "TASK": -0.043, "LAK": -0.048}, {"member": "Sn", "note": "In LAK it has a moment. In r²SCAN, TASK and LAK its carriers are neither clearly free nor clearly bound. In TASK a band edge isn't well defined. In TASK the conduction edge is another state than in the other methods.", "r²SCAN": -0.024, "LAK": -0.02}], "agreement": {"margin": 0.01, "all methods": {"on_each_member's_sign": {"agree": 5, "disagree": 1, "too_close_to_tell": 2}, "on_each_pair's_order": {"agree": 18, "disagree": 2, "too_close_to_tell": 6}}, "LAK against r²SCAN": {"on_each_member's_sign": {"agree": 5, "disagree": 0, "too_close_to_tell": 2}, "on_each_pair's_order": {"agree": 16, "disagree": 0, "too_close_to_tell": 5}, "mean_difference": -0.00343, "mean_absolute_difference_as_percent_of_the_mean_size": 20.8, "mean_absolute_difference_in_changes_between_members_as_percent_of_their_mean_size": 19.1}, "TASK against r²SCAN": {"on_each_member's_sign": {"agree": 3, "disagree": 1, "too_close_to_tell": 2}, "on_each_pair's_order": {"agree": 10, "disagree": 2, "too_close_to_tell": 3}, "mean_difference": -0.009, "mean_absolute_difference_as_percent_of_the_mean_size": 60.2, "mean_absolute_difference_in_changes_between_members_as_percent_of_their_mean_size": 62.1}}}, {"quantity": "the change in the gap once the lattice is free, in eV", "methods_and_checks": ["Plane-wave PAW calculations in VASP 6.6.1 (our patched build) of ordered supercells with the undoped lattice, on r²SCAN's structures (with rVV10 in a layered host), with no spin–orbit coupling. Our own script unfolds their bands onto the host's. None of these functionals has the carriers' dynamical screening, which narrows a real doped crystal's gap, and only the hybrid has part of their exchange. The gap's narrowing by carriers missed our check: for Si in β-Ga₂O₃ and Zn in GaAs, HSE06 gave only about 12% of that inferred from measurements, and the meta-GGAs about 5%. For 11 isovalent dopants in tetrahedral hosts and In₂O₃, HSE06's change of gap, with the lattice free, always had the measured sign, and a median error of 0.02 eV, or 18% (15 to 34% in the meta-GGAs). It missed our check on the differences between one host's dopants. The array's shape matters. For 147 dopants in two shapes of cell, scaled to one concentration, r²SCAN's change of gap differed by a median of 0.012 eV (28% of it), and for one in ten by over 0.04 eV, or more than its own size. The edges are the host's own, at Γ and at M, and each is the mean of any states that the dopant splits, at one k-point of the cell. Its own states, a split-off one or another valley may lie further into the gap. To that is added the undoped host's change of gap, in r²SCAN, under the strain that would free the doped cell."], "members": [{"member": "Be", "note": "In TASK the conduction edge is another state than in the other methods.", "r²SCAN": -0.015, "LAK": -0.019}, {"member": "C", "note": "It lowers its site's symmetry to the point group m. Another site or form lies close, and the other methods might prefer it. In r²SCAN, TASK and LAK it has a moment. In LAK a band edge isn't well defined. In r²SCAN and TASK other states lie between the host's edges, so the cell's own gap is narrower. In TASK the conduction edge is another state than in the other methods.", "r²SCAN": 0.008}, {"member": "Mg", "note": "In TASK the conduction edge is another state than in the other methods.", "r²SCAN": -0.011, "LAK": -0.013}, {"member": "Zn", "note": "In TASK the conduction edge is another state than in the other methods.", "r²SCAN": -0.028, "LAK": -0.034}, {"member": "Ge", "note": "In r²SCAN, TASK and LAK it has a moment. In TASK a band edge isn't well defined. In LAK other states lie between the host's edges, so the cell's own gap is narrower. In TASK the conduction edge is another state than in the other methods.", "r²SCAN": -0.025, "LAK": -0.028}, {"member": "Cd", "note": "In TASK the conduction edge is another state than in the other methods. In r²SCAN, TASK and LAK it mixes so much with the band that its mass is rough.", "r²SCAN": -0.052, "LAK": -0.059}, {"member": "Sn", "note": "In LAK it has a moment. In r²SCAN, TASK and LAK its carriers are neither clearly free nor clearly bound. In TASK a band edge isn't well defined. In TASK the conduction edge is another state than in the other methods.", "r²SCAN": -0.03, "LAK": -0.025}], "agreement": {"margin": 0.01, "LAK against r²SCAN": {"on_each_member's_sign": {"agree": 6, "disagree": 0}, "on_each_pair's_order": {"agree": 9, "disagree": 0, "too_close_to_tell": 6}, "mean_difference": -0.00283, "mean_absolute_difference_as_percent_of_the_mean_size": 16.8, "mean_absolute_difference_in_changes_between_members_as_percent_of_their_mean_size": 28.9}}}, {"quantity": "the Fermi level's depth into the valence band, in eV", "methods_and_checks": ["Plane-wave PAW calculations in VASP 6.6.1 (our patched build) of ordered supercells with the undoped lattice, on r²SCAN's structures (with rVV10 in a layered host), with no spin–orbit coupling. Our own script unfolds their bands onto the host's. The rise of the absorption edge, or of the Fermi level over the valence edge, missed our check: for 10 donors in oxides and GaN, HSE06's was always above the measured one, by a median of 0.24 eV, or 82%, and the meta-GGAs' by 0.23 to 0.29 eV. It had the right order in 39 of the 41 pairs of one lab's samples that differ by over 0.05 eV. Between two shapes of cell, for 120 donors and acceptors in r²SCAN, the dopant's effect on the Fermi level differed by a median of 0.006 eV (2% of its depth), and for one in ten by over 0.04 eV (9%). Its effect on the mass differed by under 4% of the mass for nine in ten."], "members": [{"member": "Be", "note": "In TASK the conduction edge is another state than in the other methods.", "r²SCAN": 0.145, "TASK": 0.149, "LAK": 0.136}, {"member": "Mg", "note": "In TASK the conduction edge is another state than in the other methods.", "r²SCAN": 0.14, "TASK": 0.144, "LAK": 0.131}, {"member": "Zn", "note": "In TASK the conduction edge is another state than in the other methods.", "r²SCAN": 0.142, "TASK": 0.145, "LAK": 0.131}, {"member": "Cd", "note": "In TASK the conduction edge is another state than in the other methods. In r²SCAN, TASK and LAK it mixes so much with the band that its mass is rough.", "r²SCAN": 0.131, "TASK": 0.133, "LAK": 0.119}], "agreement": {"margin": 0.03, "all methods": {"on_each_member's_sign": {"agree": 4, "disagree": 0}, "on_each_pair's_order": {"agree": 0, "disagree": 0, "too_close_to_tell": 6}}, "TASK against r²SCAN": {"on_each_member's_sign": {"agree": 4, "disagree": 0}, "on_each_pair's_order": {"agree": 0, "disagree": 0, "too_close_to_tell": 6}, "mean_difference": 0.00325, "mean_absolute_difference_as_percent_of_the_mean_size": 2.3, "mean_absolute_difference_in_changes_between_members_as_percent_of_their_mean_size": null}, "LAK against r²SCAN": {"on_each_member's_sign": {"agree": 4, "disagree": 0}, "on_each_pair's_order": {"agree": 0, "disagree": 0, "too_close_to_tell": 6}, "mean_difference": -0.0102, "mean_absolute_difference_as_percent_of_the_mean_size": 7.3, "mean_absolute_difference_in_changes_between_members_as_percent_of_their_mean_size": null}}}, {"quantity": "the holes' optical mass, in free electron masses", "methods_and_checks": ["Plane-wave PAW calculations in VASP 6.6.1 (our patched build) of ordered supercells with the undoped lattice, on r²SCAN's structures (with rVV10 in a layered host), with no spin–orbit coupling. Our own script unfolds their bands onto the host's. The masses missed our check against measured plasma energies: for 10 pairs of host and dopant, HSE06's median error was 32%, and the meta-GGAs' 19 to 34%. In HSE06, Mo in In₂O₃ got no mass, and counts as a miss. P in Ge was within 1%, Sn in In₂O₃ about 10% too light, C in GaAs 45% too heavy, and Nb in SrTiO₃ 65% too light. Two labs' masses for Al in ZnO themselves differ by a factor of 1.8. Between two shapes of cell, for 120 donors and acceptors in r²SCAN, the dopant's effect on the Fermi level differed by a median of 0.006 eV (2% of its depth), and for one in ten by over 0.04 eV (9%). Its effect on the mass differed by under 4% of the mass for nine in ten."], "members": [{"member": "Be", "note": "In TASK the conduction edge is another state than in the other methods.", "r²SCAN": 0.59, "TASK": 0.582, "LAK": 0.638}, {"member": "Mg", "note": "In TASK the conduction edge is another state than in the other methods.", "r²SCAN": 0.606, "TASK": 0.599, "LAK": 0.657}, {"member": "Zn", "note": "In TASK the conduction edge is another state than in the other methods.", "r²SCAN": 0.595, "TASK": 0.589, "LAK": 0.647}, {"member": "Cd", "note": "In TASK the conduction edge is another state than in the other methods. In r²SCAN, TASK and LAK it mixes so much with the band that its mass is rough.", "r²SCAN": 0.614, "TASK": 0.612, "LAK": 0.675}], "agreement": {"margin": 0.05, "all methods": {"on_each_member's_sign": {"agree": 4, "disagree": 0}, "on_each_pair's_order": {"agree": 0, "disagree": 0, "too_close_to_tell": 6}}, "TASK against r²SCAN": {"on_each_member's_sign": {"agree": 4, "disagree": 0}, "on_each_pair's_order": {"agree": 0, "disagree": 0, "too_close_to_tell": 6}, "mean_difference": -0.00575, "mean_absolute_difference_as_percent_of_the_mean_size": 1.0, "mean_absolute_difference_in_changes_between_members_as_percent_of_their_mean_size": null}, "LAK against r²SCAN": {"on_each_member's_sign": {"agree": 4, "disagree": 0}, "on_each_pair's_order": {"agree": 0, "disagree": 0, "too_close_to_tell": 6}, "mean_difference": 0.053, "mean_absolute_difference_as_percent_of_the_mean_size": 8.8, "mean_absolute_difference_in_changes_between_members_as_percent_of_their_mean_size": null}}}, {"quantity": "the holes' optical mass over that of the undoped host's rigid bands with as many, less one, in %", "methods_and_checks": ["Plane-wave PAW calculations in VASP 6.6.1 (our patched build) of ordered supercells with the undoped lattice, on r²SCAN's structures (with rVV10 in a layered host), with no spin–orbit coupling. Our own script unfolds their bands onto the host's. Between two shapes of cell, for 120 donors and acceptors in r²SCAN, the dopant's effect on the Fermi level differed by a median of 0.006 eV (2% of its depth), and for one in ten by over 0.04 eV (9%). Its effect on the mass differed by under 4% of the mass for nine in ten."], "members": [{"member": "Be", "note": "In TASK the conduction edge is another state than in the other methods.", "r²SCAN": 1.0, "TASK": 1.0, "LAK": 1.0}, {"member": "Mg", "note": "In TASK the conduction edge is another state than in the other methods.", "r²SCAN": 4.0, "TASK": 4.0, "LAK": 4.0}, {"member": "Zn", "note": "In TASK the conduction edge is another state than in the other methods.", "r²SCAN": 2.0, "TASK": 2.0, "LAK": 3.0}, {"member": "Cd", "note": "In TASK the conduction edge is another state than in the other methods. In r²SCAN, TASK and LAK it mixes so much with the band that its mass is rough.", "r²SCAN": 5.0, "TASK": 6.0, "LAK": 7.0}], "agreement": {"margin": 8.0, "all methods": {"on_each_member's_sign": {"agree": 0, "disagree": 0, "too_close_to_tell": 4}, "on_each_pair's_order": {"agree": 0, "disagree": 0, "too_close_to_tell": 6}}, "TASK against r²SCAN": {"on_each_member's_sign": {"agree": 0, "disagree": 0, "too_close_to_tell": 4}, "on_each_pair's_order": {"agree": 0, "disagree": 0, "too_close_to_tell": 6}, "mean_difference": 0.25, "mean_absolute_difference_as_percent_of_the_mean_size": null, "mean_absolute_difference_in_changes_between_members_as_percent_of_their_mean_size": null}, "LAK against r²SCAN": {"on_each_member's_sign": {"agree": 0, "disagree": 0, "too_close_to_tell": 4}, "on_each_pair's_order": {"agree": 0, "disagree": 0, "too_close_to_tell": 6}, "mean_difference": 0.75, "mean_absolute_difference_as_percent_of_the_mean_size": null, "mean_absolute_difference_in_changes_between_members_as_percent_of_their_mean_size": null}}}, {"quantity": "the lattice's mean linear strain over the dopants' density, in Å³", "methods_and_checks": ["r²SCAN in VASP 6.6.1 (our patched build): the stress of an ordered supercell, relaxed at the undoped lattice, over the host's stiffness. Against measured lattices, for 17 dopants in Si, Ge, diamond, GaAs, GaSb and two oxides, the median error in the strain over the dopants' density was 0.25 Å³, or 9%, with every sign right, which passed our check. In those oxides, Nb's in SrTiO₃ was 1% too large, and Sn's in In₂O₃ 37% too small. It has no layered host."], "members": [{"member": "Be", "note": "In TASK the conduction edge is another state than in the other methods.", "r²SCAN": -7.17}, {"member": "C", "note": "It lowers its site's symmetry to the point group m. Another site or form lies close, and the other methods might prefer it. In r²SCAN, TASK and LAK it has a moment. In LAK a band edge isn't well defined. In r²SCAN and TASK other states lie between the host's edges, so the cell's own gap is narrower. In TASK the conduction edge is another state than in the other methods.", "r²SCAN": -9.07}, {"member": "Mg", "note": "In TASK the conduction edge is another state than in the other methods.", "r²SCAN": -0.9}, {"member": "Zn", "note": "In TASK the conduction edge is another state than in the other methods.", "r²SCAN": -3.69}, {"member": "Ge", "note": "In r²SCAN, TASK and LAK it has a moment. In TASK a band edge isn't well defined. In LAK other states lie between the host's edges, so the cell's own gap is narrower. In TASK the conduction edge is another state than in the other methods.", "r²SCAN": -2.01}, {"member": "Cd", "note": "In TASK the conduction edge is another state than in the other methods. In r²SCAN, TASK and LAK it mixes so much with the band that its mass is rough.", "r²SCAN": -0.27}, {"member": "Sn", "note": "In LAK it has a moment. In r²SCAN, TASK and LAK its carriers are neither clearly free nor clearly bound. In TASK a band edge isn't well defined. In TASK the conduction edge is another state than in the other methods.", "r²SCAN": 0.6}]}, {"quantity": "the scattering potential for holes, in eV Å³", "methods_and_checks": ["Plane-wave PAW calculations in VASP 6.6.1 (our patched build) of ordered supercells with the undoped lattice, on r²SCAN's structures (with rVV10 in a layered host), with no spin–orbit coupling. Our own script unfolds their bands onto the host's. The array folds host states near the valence edge onto each other, and the dopant's self-consistent potential mixes them. The scattering potential is the root-mean-square matrix element between those that first become nearly level, about 0.17 eV from the edge and 0.48 Å⁻¹ apart, times the cell's volume. Where a second band is nearly level at the same wavevector, the mean includes the element with it too, which may be zero by symmetry. In the Born approximation the rate of scattering between them goes as its square. It isn't a mobility, and says nothing of scattering between other states. It's left out where the dopant mixes them strongly with further levels. It hasn't been checked against measurements."], "members": [{"member": "Be", "note": "In TASK the conduction edge is another state than in the other methods.", "r²SCAN": 43.0, "TASK": 55.0, "LAK": 53.0}, {"member": "Mg", "note": "In TASK the conduction edge is another state than in the other methods.", "r²SCAN": 85.0, "TASK": 89.0, "LAK": 92.0}, {"member": "Zn", "note": "In TASK the conduction edge is another state than in the other methods.", "r²SCAN": 120.0, "TASK": 130.0, "LAK": 130.0}, {"member": "Cd", "note": "In TASK the conduction edge is another state than in the other methods. In r²SCAN, TASK and LAK it mixes so much with the band that its mass is rough.", "r²SCAN": 200.0, "TASK": 210.0}], "agreement": {"margin": 10.0, "all methods": {"on_each_member's_sign": {"agree": 4, "disagree": 0}, "on_each_pair's_order": {"agree": 6, "disagree": 0}}, "TASK against r²SCAN": {"on_each_member's_sign": {"agree": 4, "disagree": 0}, "on_each_pair's_order": {"agree": 6, "disagree": 0}, "mean_difference": 9.0, "mean_absolute_difference_as_percent_of_the_mean_size": 8.0, "mean_absolute_difference_in_changes_between_members_as_percent_of_their_mean_size": 4.7}, "LAK against r²SCAN": {"on_each_member's_sign": {"agree": 3, "disagree": 0}, "on_each_pair's_order": {"agree": 3, "disagree": 0}, "mean_difference": 9.0, "mean_absolute_difference_as_percent_of_the_mean_size": 10.9, "mean_absolute_difference_in_changes_between_members_as_percent_of_their_mean_size": 3.9}}}]}